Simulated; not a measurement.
{"formula": "Zr4AlC3", "space_group": "P6_3/mmc", "property": "surface energy and work function", "of": {"face": "(0 0 0 1)", "terminations": ["Al, with Zr at 2.37 Å beneath it as cut", "Zr, with C at 1.17 Å beneath it as cut"]}, "method": {"name": "r²SCAN on a slab", "program": "dft", "known_error": "In our r²SCAN tests, work functions were 0.2 eV too low on average and up to 0.7 (37 faces of 16 crystals), and five elements' mean surface energies within 21% of measurement; compounds' are untested."}, "notes": ["The surface stress is rough: in our test on one face of a metal, it went from 0.8 to 1.9 N/m with the mesh and the thickness.", "The cut breaks 31.0 Zr–Al (3.06 Å) bonds per nm², for the two new faces together.", "The slab's two sides differ, so its energy and stress are their means, and any pair of numbers is in the order of the terminations.", "The slab is bare and stoichiometric. A learned potential (PET-OMat) chose its cut and starting positions, from which r²SCAN relaxed it, with its middle held. A reconstruction may have been missed, and no other thickness was tried."], "values": {"mean_surface_energy_J_per_m2": 1.93, "work_function_eV": [4.32, 4.57], "mean_tensile_surface_stress_averaged_over_directions_N_per_m": 1.7, "outer_atoms_move_out_from_slab_middle_A": [{"Al": -0.09}, {"Zr": -0.03}]}, "structure": {"cell": {"a": 3.341, "c": 25.3}, "sites": [["Zr", "4e", 0, 0, 0.1562], ["Zr", "4f", "1/3", "2/3", 0.0519], ["Al", "2c", "1/3", "2/3", 0.25], ["C", "2a", 0, 0, 0], ["C", "4f", "1/3", "2/3", 0.61]], "relaxed_in": "r²SCAN", "starting_structure": "a calculated one, made by putting other elements into a structure from the Materials Project or the Crystallography Open Database and relaxing it with the learned potential PET-OMat", "slab": {"atoms": 16, "thickness_A": 25.3, "surface_cell": {"a": 3.34, "b": 3.34, "gamma": 120.0}}}, "ground_state": {"method": "r²SCAN", "program": "dft", "energy_above_hull_meV_per_atom": 16, "magnetic_order": "none"}, "run_times": {"this_property": ["The learned potential PET-OMat, first guess at the structure, which DFT may not use (16 atoms): 10 s on 4 vCPUs (AMD EPYC).", "The learned potential PET-OMat, screening and relaxations of candidate slabs, 4 runs: from 42 s (at most 112 atoms, 1 face) to 3.5 min (at most 200 atoms, 4 faces) on 16 vCPUs (AMD EPYC), summing to 7.5 min.", "r²SCAN relaxation in a fixed cell (16 atoms, 121 k-points, cell with vacuum, 4 steps): 37 s on 4 vCPUs (Intel Xeon Platinum 8488C).", "r²SCAN relaxation in a fixed cell, 2 runs (64 atoms, 22 k-points, cell with vacuum): 2.1 min (7 steps) and 6.1 min (6 steps) on 16 vCPUs.", "r²SCAN single point, 4 runs (16 atoms): from 14 s (867 k-points) to 5.5 min (1,173 k-points) on 4 vCPUs, summing to 7.8 min.", "r²SCAN single point, 2 runs (64 atoms, 51 k-points, cell with vacuum): 5 to 9 s each on one H100 GPU.", "Together these used 4.8 vCPU-hours and 14 s of an H100.", "These runs were for 3 cuts of its faces together."]}}